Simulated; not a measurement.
{"formula": "K4Sc3US8", "space_group": "R-3m", "property": "magnetic ground state among collinear orders", "method": {"name": "r²SCAN", "program": "dft", "known_error": "On compounds of Ce, Yb and the actinides in our tests, it told rightly whether a magnet has a net moment or is an antiferromagnet in 29 of 41, and gave moments to 30 of 43 that have no magnetic order. Its competing phases and elements may have used any of our builds. Put on one zero, their energies agreed within 0.13 meV per atom in nine of ten, but about one magnetic run in fifty ended in another state."}, "notes": ["The moments are spins alone, and a site's is that within a sphere whose radius is about 0.4 of its atom's shortest bond.", "The values with spin–orbit coupling rest on a further run, with no atom moved and the spins started along c. All the others leave it out. A small change in an actinide's spin doesn't show that the coupling matters little.", "The polarisation is averaged over about 0.1 eV.", "A partly filled 5f shell has several states in r²SCAN, and a calculation can end in one that is up to 0.1 eV per atom above the lowest, with another gap and another ranking of the magnetic orders.", "The moments on uranium are the spins alone, without the orbital moment, which opposes the spin and is usually as large or larger. The real moments on uranium, and their order, may be quite different, or they may vanish.", "r²SCAN can give a metal moments that are too large, or that the real one lacks, and can choose the wrong order."], "caution": "Some of these results are doubtful; see the notes after them.", "structure": {"cell": {"a": 7.814, "c": 21.868}, "sites": [["K", "3a", 0, 0, 0], ["K", "9e", 0.5, 0, 0], ["Sc", "9d", 0.5, 0, 0.5], ["U", "3b", 0, 0, 0.5], ["S", "6c", 0, 0, 0.2307], ["S", "18h", 0.1595, 0.8405, 0.1007]], "relaxed_in": "r²SCAN", "starting_structure": "a calculated one from the Alexandria database"}, "values": {"magnetic_order": "ferromagnetic", "kind_of_order_is_decided_in_this_method": false, "net_moment_μB_per_formula_unit": 3.0, "magnetisation_T": 0.091, "site_moments_μB": {"Sc": 0.07, "U": 2.35}, "spin_polarisation_at_fermi_level_percent": 91, "whole_band_gap_of_the_insulating_spin_eV": 2.46, "with_spin_orbit": {"sizes_of_spin_moments_μB": {"U": 2.2}, "net_spin_moment_μB_per_formula_unit": 2.87}, "without_it_on_the_same_k_points": {"sizes_of_spin_moments_μB": {"U": 2.35}, "net_spin_moment_μB_per_formula_unit": 3.0}, "list_of_orders": [{"order": "parallel spins", "energy_meV_per_magnetic_atom": 0}, {"order": "spins opposed in none of the U–U pairs at 7.81 Å and all at 8.57 Å", "energy_meV_per_magnetic_atom": 1.4}, {"order": "spins opposed in 1/3 of the U–U pairs at 7.81 Å and 1/6 at 8.57 Å", "energy_meV_per_magnetic_atom": 9.9}, {"order": "spins opposed in 2/3 of the U–U pairs at 7.81 Å and 1/3 at 8.57 Å", "energy_meV_per_magnetic_atom": 15.8}]}, "ground_state": {"method": "r²SCAN", "program": "dft", "energy_above_hull_meV_per_atom": 18}, "notes_on_the_results": {"notes": ["By their coarse meshes of k-points, the list's energies can be several meV off.", "The magnetic order is undecided, since the lowest states are too close to rank with confidence. One of them has opposed spins and no net moment, and the values are for another.", "This is the lowest state found from six collinear starts. The list's distances and energies, per U, are from rougher runs with fewer k-points, on the structure relaxed from parallel spins. With the full k-points, and relaxed only where that promised a gain, the best other state lies 1.1 meV per U higher. The list leaves out further states, from +16.2 up.", "It is a half-metal, with its gap in the minority spin. The polarisation's average reaches an edge of that gap, so the polarisation isn't a half-metal's 100% in the other spin, and the crystal may only be near one. r²SCAN puts the filled 5f levels of uranium too high and the empty ones too low, which can close a gap, and then makes its magnetic order and spin polarisation unreliable.", "The ground state's bands, in r²SCAN, touch or overlap only slightly, and that functional can close a real gap.", "Spin–orbit coupling takes the ground state's density of states at the Fermi level from 0.08 to 0.10 per eV per atom."]}}